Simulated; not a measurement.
{"material": "amorphous Si₅₁Al₃₈P₁₁ oxide", "family": "silicate glasses and oxynitrides", "design": {"base": "Si", "second": "P", "second_percent": 11, "third": "Al", "third_percent": 38, "fourth": null, "fourth_percent": 0, "nitrogen": 0}, "nominal_atomic_percent": {"Al": 13.26, "O": 65.1, "P": 3.84, "Si": 17.8}, "method": "One cell of this glass, which learned potentials quenched from the melt and DFT then relaxed. One cell's values scatter about the glass's. Springs kept the hot anions from pairing. So fast a quench leaves more disorder than a real glass has, and the composition may really crystallise or unmix. VASP then calculated the cells in r²SCAN+rVV10 at one k-point, without spin. A cell counts as relaxed if no force is over 0.15 eV/Å. A learned potential proposes how the ions follow a strain or a field, and directions in which it slides are pinned. That can leave one cell's modulus a fifth too high. The moduli are Voigt's averages, an upper bound. Neighbours are counted within 1.32 times the cation's usual distance to its three nearest anions, and their means are over the cations. The mean bond length averages each kind of bond's median. The formation energy is from the elements' crystals and molecules, whose runs had their own cutoff and k-meshes, with no correction. The electrons' responses are plain r²SCAN's. The spectrum is of independent electrons on a finer mesh, with the empty bands raised by HSE06's shift. Tauc's line is fitted where α is 30,000 to 200,000 per cm, and no gap is given where it ends well below the cells' lowest transitions. The index is at 633 nm, from ε∞ in a finite field, with that spectrum's dispersion.", "check_against_measurements": {"summary": "Against measurements on dense films and bulk glasses of oxides and oxynitrides, this method's mean error, and its root-mean-square error in a change, were: density 1% low and 5% (45 cases); Young's modulus 18% low and 21% (29 cases); index 1% high and 3% (34 cases); dielectric constant κ 3% low and 37% (76 cases); Tauc gap 13% low and 23% (31 cases, and 1 with no value). Over amorphous materials of all sorts, they were 1% high and 2% for 50 bond lengths, and 1% high and 13% for 53 coordination numbers. No formation energy or thermal conductivity was compared.", "properties": {"density": {"bar": "met", "least_change_taken_as_resolved": "12%"}, "Young's modulus": {"bar": "missed, with an error in a change of 21% (23% among films), against a bar of 11% and 64% for predicting no change", "least_change_taken_as_resolved": "26%"}, "refractive index": {"bar": "missed, with an error in a change of 4.1% among films, against a bar of 3.5% and 19% for predicting no change", "least_change_taken_as_resolved": "7%"}, "dielectric constant κ": {"bar": "missed, with an error in a change of 37% (45% among films), against a bar of 15% and 90% for predicting no change", "least_change_taken_as_resolved": "57%"}, "Tauc gap": {"bar": "missed, with an error in a change of 23%, against a bar of 9% and 39% for predicting no change", "least_change_taken_as_resolved": "26%"}, "mean bond length": {"bar": "missed, with an error in a change of 2.7% among films, against a bar of 2% and 22% for predicting no change", "least_change_taken_as_resolved": "4%"}, "mean coordination number": {"bar": "missed, with an error in a change of 13% (15% among films), against a bar of 10% and 69% for predicting no change", "least_change_taken_as_resolved": "17%"}}}, "atoms_in_the_cell": {"Al": 13, "O": 63, "P": 3, "Si": 18}, "density_g_per_cm3": 2.561, "youngs_modulus_gpa": 81.017, "mean_coordination": 4.088, "mean_bond_length_angstrom": 1.668, "formation_energy_ev_per_atom": -2.969, "bulk_modulus_gpa": 57.035, "shear_modulus_gpa": 32.067, "failures": [], "structure_from_the_learned_potential": {"cubic_cell_side_angstrom": 10.858, "positions_angstrom": {"Al": [[6.467, 0.114, 7.238], [10.514, 8.588, 3.071], [7.841, 8.634, 8.586], [2.756, 4.443, 8.4], [5.58, 3.809, 3.821], [5.682, 7.211, 3.645], [1.855, 1.128, 8.672], [1.024, 6.954, 9.45], [3.283, 5.215, 3.421], [8.839, 6.677, 10.256], [6.906, 2.424, 9.422], [2.691, 10.248, 3.111], [10.794, 3.553, 0.818]], "O": [[10.051, 2.046, 6.478], [3.589, 3.49, 3.466], [8.4, 1.544, 9.014], [5.877, 3.527, 5.537], [9.43, 5.212, 4.071], [6.7, 10.069, 8.913], [8.28, 5.742, 0.742], [3.89, 2.742, 0.917], [3.107, 8.629, 6.54], [0.152, 0.394, 8.66], [9.77, 10.847, 10.764], [0.267, 5.263, 0.967], [7.215, 8.531, 6.934], [10.432, 2.555, 10.295], [5.119, 10.143, 6.449], [0.46, 9.894, 6.367], [4.774, 8.135, 4.865], [5.586, 2.256, 2.917], [5.95, 1.805, 7.696], [1.292, 1.201, 5.199], [1.244, 8.638, 8.498], [0.938, 9.856, 3.665], [1.366, 7.373, 0.289], [0.874, 3.782, 5.346], [4.141, 3.8, 7.591], [7.57, 6.684, 8.97], [2.458, 3.736, 9.988], [3.428, 10.231, 4.686], [9.317, 3.546, 1.911], [7.288, 3.417, 0.014], [2.681, 5.672, 4.94], [5.813, 1.307, 10.22], [6.146, 6.166, 6.857], [10.293, 6.42, 9.413], [5.736, 8.204, 2.249], [9.619, 7.991, 4.39], [2.331, 1.322, 10.334], [1.466, 2.863, 1.275], [7.275, 4.26, 2.786], [7.116, 7.061, 4.541], [2.481, 5.763, 1.966], [8.484, 8.443, 10.396], [9.754, 0.28, 4.581], [2.644, 6.159, 9.292], [9.511, 9.189, 1.847], [1.628, 2.442, 7.562], [5.128, 5.89, 9.292], [1.598, 5.191, 7.388], [7.737, 0.653, 6.174], [3.097, 0.955, 2.578], [8.713, 6.417, 6.346], [3.199, 9.022, 2.05], [2.817, 10.685, 8.142], [8.593, 2.621, 4.415], [6.656, 4.043, 8.249], [0.318, 6.4, 5.586], [0.561, 7.168, 2.606], [9.456, 9.173, 8.16], [7.368, 10.451, 0.67], [4.951, 9.771, 0.186], [5.029, 5.556, 3.449], [4.227, 7.26, 0.421], [3.907, 8.346, 8.958]], "P": [[2.538, 2.654, 0.198], [4.182, 9.299, 5.598], [1.186, 6.4, 1.458]], "Si": [[4.039, 2.222, 2.516], [5.559, 3.273, 7.079], [9.684, 6.543, 5.056], [8.793, 9.718, 0.558], [9.787, 1.205, 9.709], [2.844, 9.119, 8.057], [0.404, 10.726, 4.97], [6.42, 5.696, 8.362], [7.263, 7.141, 6.12], [8.757, 3.905, 3.499], [0.011, 9.722, 7.898], [4.545, 8.62, 1.272], [8.932, 1.391, 5.464], [1.417, 5.27, 5.808], [4.0, 6.934, 9.756], [0.766, 2.416, 6.175], [7.864, 4.278, 1.176], [6.166, 10.648, 10.453]]}}, "structure_relaxed_by_dft": {"cubic_cell_side_angstrom": 10.826, "positions_angstrom": {"Al": [[6.444, 0.104, 7.212], [10.477, 8.586, 3.068], [7.816, 8.611, 8.558], [2.698, 4.372, 8.363], [5.573, 3.807, 3.802], [5.681, 7.192, 3.626], [1.861, 1.119, 8.666], [1.027, 6.897, 9.393], [3.279, 5.204, 3.42], [8.81, 6.667, 10.228], [6.873, 2.421, 9.38], [2.671, 10.204, 3.094], [10.76, 3.542, 0.805]], "O": [[10.034, 2.052, 6.475], [3.588, 3.48, 3.468], [8.365, 1.54, 8.97], [5.874, 3.534, 5.513], [9.407, 5.211, 4.05], [6.667, 10.04, 8.885], [8.239, 5.739, 0.746], [3.877, 2.744, 0.928], [3.102, 8.587, 6.515], [0.162, 0.395, 8.623], [9.739, 10.82, 10.717], [0.267, 5.243, 0.97], [7.192, 8.514, 6.904], [10.412, 2.559, 10.239], [5.095, 10.109, 6.427], [0.47, 9.844, 6.344], [4.784, 8.111, 4.848], [5.585, 2.244, 2.913], [5.915, 1.79, 7.661], [1.316, 1.198, 5.219], [1.246, 8.59, 8.472], [0.936, 9.836, 3.648], [1.365, 7.342, 0.266], [0.89, 3.782, 5.327], [4.118, 3.798, 7.562], [7.553, 6.674, 8.934], [2.437, 3.708, 9.974], [3.408, 10.182, 4.665], [9.285, 3.538, 1.897], [7.253, 3.411, 0.004], [2.703, 5.665, 4.951], [5.764, 1.318, 10.176], [6.117, 6.153, 6.835], [10.256, 6.383, 9.384], [5.727, 8.197, 2.239], [9.582, 8.001, 4.392], [2.335, 1.298, 10.329], [1.449, 2.837, 1.292], [7.244, 4.254, 2.779], [7.114, 7.011, 4.518], [2.46, 5.761, 1.982], [8.447, 8.427, 10.371], [9.745, 0.3, 4.568], [2.643, 6.101, 9.268], [9.471, 9.201, 1.857], [1.641, 2.465, 7.575], [5.14, 5.846, 9.294], [1.544, 5.188, 7.389], [7.719, 0.652, 6.162], [3.089, 0.942, 2.569], [8.698, 6.395, 6.339], [3.174, 8.972, 2.041], [2.816, 10.642, 8.126], [8.571, 2.625, 4.409], [6.643, 4.02, 8.211], [0.333, 6.409, 5.541], [0.529, 7.167, 2.572], [9.425, 9.155, 8.144], [7.328, 10.446, 0.668], [4.914, 9.738, 0.173], [5.02, 5.547, 3.421], [4.22, 7.214, 0.43], [3.909, 8.286, 8.926]], "P": [[2.523, 2.634, 0.218], [4.17, 9.262, 5.577], [1.176, 6.389, 1.448]], "Si": [[4.035, 2.207, 2.519], [5.534, 3.26, 7.047], [9.655, 6.54, 5.036], [8.753, 9.709, 0.559], [9.758, 1.207, 9.658], [2.846, 9.074, 8.037], [0.42, 10.699, 4.964], [6.409, 5.673, 8.334], [7.244, 7.118, 6.099], [8.732, 3.901, 3.486], [0.021, 9.68, 7.875], [4.526, 8.587, 1.262], [8.912, 1.397, 5.457], [1.418, 5.276, 5.799], [3.993, 6.876, 9.734], [0.781, 2.424, 6.174], [7.827, 4.269, 1.169], [6.125, 10.627, 10.414]]}}, "run_times": ["melt and quench on the learned potential PET-MAD-S 1.6 (with VASP's single points, to correct its pressure), 6 runs (97 to 103 atoms): 7,112 to 7,988 s each on 4 vCPUs (AMD EPYC).", "r²SCAN+rVV10 relaxation in VASP, 6 runs (97 to 103 atoms): 191 to 763 s each on 16 vCPUs (AMD EPYC, Intel Xeon).", "r²SCAN response to a field in VASP, 4 runs (98 to 103 atoms): 670 to 2,358 s each on 16 vCPUs (AMD EPYC, Intel Xeon).", "r²SCAN response to a field in VASP (again, by damped steps, as the Born charges had missed their sum rule) (103 atoms): 1,613 s on 16 vCPUs (AMD EPYC).", "r²SCAN+rVV10 force constants in VASP, 4 runs (98 to 103 atoms): 583 to 713 s each on 16 vCPUs (AMD EPYC).", "r²SCAN+rVV10 elastic constants in VASP, 6 runs (97 to 103 atoms): 578 to 1,243 s each on 16 vCPUs (AMD EPYC, Intel Xeon).", "HSE06 levels in VASP, 4 runs (98 to 103 atoms): 117 to 163 s each on 16 vCPUs (AMD EPYC, Intel Xeon).", "r²SCAN optical spectrum in VASP, 4 runs (98 to 103 atoms): 295 to 835 s each on 16 vCPUs (AMD EPYC, Intel Xeon)."]}